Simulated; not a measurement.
{"formula": "Ni2Sb3", "space_group": "R-3c", "property": "electric field gradients and quadrupole couplings", "method": {"name": "r²SCAN", "program": "our DFT code", "known_error": "In our tests on 74 crystals, 83 quadrupole couplings of various elements lay typically 10% from the measured ones, and within 25% four times in five, though small ones can be far off."}, "notes": ["The gradients are for atoms at rest. Vzz is the tensor's principal value of largest size. A coupling is the size of eQVzz/h, for the isotope's tabulated quadrupole moment Q (Stone, IAEA, INDC(NDS)-0833, 2021).", "Spin–orbit coupling is left out, which can move the gradients at and beside Sb. In our tests it moved some heavy elements' by next to nothing, and Bi's in Bi₂Se₃ by over half.", "The gradient at Ni is less sure than the known error says. In our repeats of gradients over 0.3 × 10²¹ V/m² that passed our other checks, our DFT code's and VASP's sizes differed by over a quarter at 17 of 48 sites of Ni and 12 of 44 of Ir, against 4% of all others."], "caution": "Some of these results are doubtful; see the notes after them.", "structure": {"cell": {"a": 6.672, "c": 15.333}, "sites": [["Ni", "12c", 0, 0, 0.1625], ["Sb", "18e", 0.3347, 0, 0.25]], "relaxed_in": "r²SCAN", "starting_structure": "a calculated one from the Open Quantum Materials Database"}, "values": {"sites": {"Ni": {"Vzz_1e21_V_per_m2": -1.29, "asymmetry": 0.0, "isotope": "61Ni", "quadrupole_coupling_size_MHz": 5.05, "highest_NQR_line_MHz": 2.53}, "Sb": {"Vzz_1e21_V_per_m2": 17.0, "asymmetry": 0.4, "Vzz_axis": "at 85° to its shortest bond (to Ni)", "isotope": "121Sb", "quadrupole_coupling_size_MHz": 223, "highest_NQR_line_MHz": 65.0}}}, "ground_state": {"method": "r²SCAN", "program": "our DFT code", "energy_above_hull_meV_per_atom": 39, "magnetic_order": "none"}, "notes_on_the_results": {"notes": ["By Löwdin's projections, Sb's p orbital along the axis of Vzz holds 1.04 electrons, and the two across it 1.17 each on average. These counts move charge from anions to cations, so they compare only between sites with like neighbours, and to about 0.03 electron. In our tests an imbalance of under 0.2 electron followed the gradient poorly.", "At Ni, a coarser mesh of k-points may change the gradient by up to a quarter, or by 0.04 × 10²¹ V/m² where it is small."]}, "run_times": {"this_property": ["Our DFT code, r²SCAN single point with electric field gradients, 2 runs (10 atoms): 9 s (10×10×10 k-mesh) and 19 s (13×13×13 k-mesh) on 16 vCPUs (AMD EPYC).", "Our DFT code, r²SCAN single point (10 atoms, 8×8×8 k-mesh): 35 s on 4 vCPUs (AMD EPYC).", "Together these used 9.8 vCPU-minutes."]}}